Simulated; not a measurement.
{"formula": "V2Mn", "space_group": "I4/mmm", "property": "optical response and colour of a metal", "method": {"name": "r²SCAN", "program": "dft", "known_error": "In our tests on 21 metals, its reflectance near 633 nm missed the measured one by 4 percentage points in the median, but by 19 to 28 in copper, TiN and AuAl₂, and in an earlier test by 38 in VN."}, "notes": ["The spectrum is that of independent particles, without local fields or spin–orbit coupling. The free electrons' damping isn't calculated, but taken as 0.1 eV. The transitions between bands are smeared by 0.1 eV, and their lifetimes, which would smooth peaks and dips, are left out.", "A reflectance is a flat surface's at normal incidence, and the colour is that of its mirror reflection in daylight. They and ε are means over polarisations. The film is free-standing and has that mean ε, and the sunlight is AM1.5G. The sphere is far smaller than the wavelength, and a value for a range is a mean over photon energy.", "These are the figures of the magnetic order that is given, and can change much with that order. The plasma energy and colour can be far off if the moments are false.", "The lowest plasmon is taken as the first energy at which ε₁ rises through zero with an ε₂ under 2, or under 5 if that zero is sharp. The strongest peak of energy loss can lie far higher. Over 8 eV ε₁ often grazes zero, so the plasmon can be many eV wide, and another zero could have counted. Its energy hasn't been tested against measurement.", "The remaining notes are on the crystal's structure and ground state.", "r²SCAN can give a metal moments that are too large, or that the real one lacks, and can choose the wrong order."], "caution": "The crystal's structure or ground state is in some doubt; see the notes after the results.", "structure": {"cell": {"a": 2.896, "c": 8.851}, "sites": [["V", "4e", 0, 0, 0.3388], ["Mn", "2a", 0, 0, 0]], "relaxed_in": "r²SCAN", "starting_structure": "a calculated one from the Open Quantum Materials Database"}, "values": {"unscreened_plasma_energy_of_free_electrons_eV": 5.07, "least_unscreened_plasma_energy_over_polarisations_eV": 3.98, "polarisation_of_plasmon_and_onset": "across c", "lowest_plasmon_eV": 10.47, "interband_onset_eV": null, "reflectance_percent": {"450 nm": 59, "550 nm": 60, "633 nm": 60, "650 nm": 59}, "permittivity_at_633_nm": {"ε1": 7.8, "ε2": 35}, "interband_ε2": {"0.5 eV": 44, "0.75 eV": 32, "1 eV": 51, "1.25 eV": 34, "1.5 eV": 29, "2 eV": 34, "3 eV": 26, "5 eV": 9.5}, "colour_CIELAB": {"L*": 82, "a*": -1, "b*": 1, "C*": 1}, "sunlight_absorbed_by_an_opaque_piece_percent": 38, "daylight_through_a_10_nm_film_percent": 12, "width_of_hyperbolic_range_eV": 0.0, "absorption_of_a_small_sphere_in_water_um2_per_um3": {"400 to 700 nm": 8.3, "700 to 1350 nm": 3.8}, "mean_interband_ε2_from_800_to_2500_nm": 37}, "ground_state": {"method": "r²SCAN", "program": "dft", "energy_above_hull_meV_per_atom": 13, "magnetic_order": "antiferromagnetic", "kind_of_order_is_decided_in_this_method": false}, "notes_on_the_results": {"notes": ["The free electrons' plasma energy is 5.07 eV (5.5 across c and 4.0 along c). The plasmon is given for light polarised across c, where the crystal conducts best. That polarisation's ε₁ first rises through zero at 0.82 eV, but with an ε₂ of 41 that is too damped to count as a plasmon. The lowest zero that is sharp, or has little loss, is the plasmon at 10.47 eV.", "Up to 8 eV, the mean ε₂ of the transitions between bands has local peaks of 51 at 1.0 eV and 4.9 at 7.5 eV. For light polarised across c, the ε₂ of the transitions between bands is already over 1 at 0.3 eV, the lowest energy that is looked at, so no onset is given. A clear window, in which it stays under 1 just above the plasmon, is looked for only where the plasmon lies under 5 eV.", "The absorption of a small sphere of it in water has no strong, clear peak between 0.5 and 5 eV, but rises to 29 μm² per μm³ by 5 eV. The sphere's plasmon needs ε₁ near −3.5 and a small ε₂.", "From 0.99 eV to 1.43 eV, ε₁ is negative for one polarisation and positive for another, and that is the widest of several such stretches. But to count as hyperbolic it has to be larger in size than ε₂ in both, and no such range is 0.05 eV wide. Within that stretch it comes nearest at 1.20 eV, where ε is −16 + 38i across c and 18 + 39i along c.", "The remaining notes are on the crystal's structure and ground state.", "The magnetic order is undecided, since the lowest states are too close to rank with confidence."]}, "run_times": {"this_property": ["r²SCAN single point with independent-particle optics (6 atoms, 3,200 k-points, 97 bands, k·p interpolation between the k-points, spin-polarised): 61 s on 16 vCPUs (AMD EPYC)."]}}